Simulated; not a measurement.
{"material": "A free film of polar orthorhombic (Pca2₁) HfO2 with (010) faces, 6 layers of cations thick, at its crystal's own lattice, with 2 × (HF taken up) on each face of the cell", "series": ["A free film of polar orthorhombic (Pca2₁) HfO2 with (010) faces, 6 layers of cations thick, at its crystal's own lattice, with both faces ended alike. What changes is the ending.", "A free film of HfO2 with faces that come from the fluorite cube's {100}, 6 layers of cations thick, at its crystal's own lattice, with 2 × (HF taken up) on each face of the cell. What changes is the phase and its face.", "A free film of polar orthorhombic (Pca2₁) HfO2 with (010) faces, 6 layers of cations thick, at its crystal's own lattice, with n × (HF taken up) on each face of the cell. What changes is the number n.", "A free film of a compound in the phase polar orthorhombic (Pca2₁) with (010) faces, 6 layers of cations thick, at its crystal's own lattice, with 2 × (HF taken up) on each face of the cell. What changes is the compound."], "method": "Plane-wave PAW DFT in VASP 6.6.1, with static nuclei and a 600 eV cutoff, on a neutral periodic film of Hf12O24F4H4 with 14 Å of vacuum and a dipole correction. It was cut from the crystal's r²SCAN+rVV10 structure (indexed on a cell of 5.225, 5.015 and 5.038 Å at 90.0°, 90.0° and 90.0°), with a face of 5.038 × 5.225 Å at 90.0°. Energies are on a 2×2 k-mesh that is shifted off Γ. Levels are on a 2×2 one with Γ, which can miss a band's edge, and so are HSE06's energies, as differences from r²SCAN+rVV10's. One-shot HSE06 is HSE06's energy and levels on r²SCAN+rVV10's orbitals, without self-consistency. There is no vibrational energy, substrate or electrode. The learned potential PET-MAD, with an electrostatic term of ours, relaxed 660 arrangements of a face on 2 cuts of the crystal, with the inside held, and then 64 whole films. It also relaxed 12 starts made from the forms that like films take at another thickness or strain, in a smaller cell or in a like compound. With steps from PET-MAD, r²SCAN+rVV10 relaxed 7 structures, and this is the lowest that keeps the phase. The others ended +0.07, +0.24, +0.33, +0.43, +0.56 and +0.68 eV from it. No larger cell was searched, and no other phase unless this film or a like one fell into it. Every atom was free, with no symmetry. The other functionals' values are single points on that structure and on its crystal's. By our own marks, a film keeps its phase if at most a twentieth of its middle layers' bonds break, as few are new, and as vectors they lie within 0.35 Å of the crystal's on average. A bond that moves by over 1.2 Å counts as broken.", "known_errors": ["We have no measured energy for this sort of ending.", "The crystals' ionisation energies in HSE06, one-shot or self-consistent, against 9 from photoemission on oxides and GaN: 7% off on average (our mark is 10%), and 3 are too large in size; the changes between them are 71% off (mark 50%), and 24 of 27 go the right way. This missed our marks.", "A search with twice the effort, from another seed, found a lower form, by over 0.02 J/m², in 3 of 34 films with an ending or moved ions that keep their phase. The largest gain was 0.09 J/m², or 8% of their mean surface energy.", "The records give the forms so found, but a film with no such start may have missed as much.", "With hydrogen on the faces, the levels depend on which of several nearly tied arrangements is lowest. In 33 of our first 94 watered films with several forms, those within 0.1 eV of each other differed by over 0.5 eV in the vacuum's step, and by up to 1.9 eV, or 30% of an ionisation energy.", "In PBEsol, Quantum ESPRESSO's energies for each area differ from VASP's by 1.1% on average, in 82 of our bare films.", "On average over the 348 of our bare HfO2 films that had both, one-shot HSE06 differs from self-consistent HSE06 by 0.3% in the energy for each area, +0.05 eV (+0.6%) in the ionisation energy and +0.13 eV (+2.5%) in the gap.", "Another code, our DFT code, with its own PAW files, puts the polar, antipolar and tetragonal crystals' r²SCAN+rVV10 energies over the monoclinic's within 2.1 meV per cation of VASP's, and within 3.5%."], "doubts": ["Some of these results are doubtful; see the notes after them."], "thickness_at_the_crystal's_density_nm": 1.5, "r²SCAN+rVV10_phase": "Of the 44 bonds that its middle has as cut, it has broken 0, and it has made 0 new. As vectors they lie 0.02 Å from the crystal's. The coordination there is 6.8. So it keeps its phase.", "energies": {"about": "The film's energy over that of its crystal and the gases, for the area of its two faces, so it's their mean. The cell takes up 4 HF, as free molecules at 0 K.", "surface_energy_J_per_m2": {"r²SCAN+rVV10": -0.944, "r²SCAN": -1.049, "PBEsol": -0.895, "LDA": -1.139, "one-shot HSE06": -0.911, "HSE06": -0.915}, "the_compound's_usual_phase": "monoclinic (P2₁/c)", "the_film's_energy_over_that_phase's_crystal_and_the_gases_meV_per_cation": {"r²SCAN+rVV10": -213.8, "r²SCAN": -225.5, "PBEsol": -185.2, "LDA": -263.4, "one-shot HSE06": -177.5, "HSE06": -178.2}, "its_own_crystal's_part_of_that_meV_per_cation": {"r²SCAN+rVV10": 44.8, "r²SCAN": 61.7, "PBEsol": 60.0, "LDA": 48.6, "one-shot HSE06": 71.9, "HSE06": 72.4}, "coverage": "7.60 × (HF taken up) per nm²", "energy_of_the_change_from_the_bare_film_eV": {"for": "each (HF taken up)", "r²SCAN+rVV10": -2.69, "r²SCAN": -2.57, "PBEsol": -2.309, "LDA": -2.686, "one-shot HSE06": -2.337, "HSE06": -2.336, "methods_agree_on_the_sign": "yes"}}, "r²SCAN+rVV10_stress": {"about": "The film's stress beyond its crystal's, as the mean of its two faces. It's positive where a face would shrink, and x is along the cell's first axis.", "surface_stress_N_per_m": {"xx": -0.17, "yy": -0.38, "xy": 0.0}}, "r²SCAN+rVV10_polarisation": {"cations'_mean_shift_against_the_anions_along_x_y_and_the_normal_A": {"in_the_crystal": [-0.287, 0.0, 0.0], "in_the_film's_middle": [-0.281, 0.0, 0.0]}, "about_that_shift": "The film's is the crystal's, plus the mean change in each middle cation's offset from the centre of the 8 anions that are its nearest in the unstrained crystal.", "that_shift_in_the_middle_along_the_crystal's_as_percent_of_it": 98}, "levels_eV": {"the_top's_vacuum_over_the_bottom's": {"r²SCAN+rVV10": 0.0, "r²SCAN": 0.0, "PBEsol": 0.0, "LDA": 0.0, "HSE06": 0.0}, "about_the_edges": "Against the vacuum beside each face. The film's own edges are its last filled and first empty levels, wherever in the film they lie. The crystal's edges are those of the bulk, placed by the mean potential at the middle layers' cations, so they leave out surface states and confinement.", "the_film's_own_edges": {"r²SCAN+rVV10": {"top": {"ionisation_energy": 6.78, "electron_affinity": 1.73}, "bottom": {"ionisation_energy": 6.78, "electron_affinity": 1.73}, "gap": 5.05}, "one-shot HSE06": {"top": {"ionisation_energy": 7.54, "electron_affinity": 1.22}, "bottom": {"ionisation_energy": 7.55, "electron_affinity": 1.22}, "gap": 6.32}, "HSE06": {"top": {"ionisation_energy": 7.55, "electron_affinity": 1.32}, "bottom": {"ionisation_energy": 7.55, "electron_affinity": 1.32}, "gap": 6.23}}, "the_crystal's_edges": {"r²SCAN+rVV10": {"top": {"ionisation_energy": 6.79, "electron_affinity": 1.78}, "bottom": {"ionisation_energy": 6.79, "electron_affinity": 1.79}, "gap": 5.01}, "one-shot HSE06": {"top": {"ionisation_energy": 7.55, "electron_affinity": 1.27}, "bottom": {"ionisation_energy": 7.55, "electron_affinity": 1.28}, "gap": 6.27}, "HSE06": {"top": {"ionisation_energy": 7.56, "electron_affinity": 1.38}, "bottom": {"ionisation_energy": 7.56, "electron_affinity": 1.38}, "gap": 6.18}}, "change_in_the_crystal's_ionisation_energy_from_the_bare_film_as_the_faces'_mean": {"r²SCAN+rVV10": -1.06, "one-shot HSE06": -1.06, "HSE06": -1.04, "methods_agree_on_the_sign": "yes"}}, "r²SCAN+rVV10_structure": {"about": "Coordinations are Hoppe's effective ones, with their weighted bond lengths. An anion's charge is Bader's, with its hydrogens'. A face's anions are those down to 1.2 Å under its outer layer of cations.", "space_group_within_0.05_A": "Pca2_1", "its_cut_leaves_two_like_faces": true, "the_crystal": {"coordination": 6.8, "bond_A": 2.131, "bader_charge_e": 2.66, "anions": ["4 O on 3 cations at 2.10 Å, -1.32 e", "4 O on 4 cations at 2.17 Å, -1.34 e"]}, "layers_of_cations_from_the_top": {"coordination": [6.9, 6.8, 6.8, 6.8, 6.8, 6.9], "bond_A": [2.112, 2.131, 2.129, 2.129, 2.131, 2.112], "bader_charge_e": [2.72, 2.66, 2.66, 2.66, 2.66, 2.72]}, "spacings_between_them_A": [2.674, 2.341, 2.684, 2.341, 2.674], "their_changes_from_the_crystal's_percent": [-0.5, 0.5, -0.1, 0.5, -0.5], "each_face's_anions_and_any_foreign_ones_inside": {"top": ["2 F on 2 cations at 2.15 Å, -0.77 e", "2 O on 3 cations at 2.08 Å, -1.31 e", "2 OH on 2 cations at 2.14 Å, -0.64 e"], "bottom": ["2 F on 2 cations at 2.15 Å, -0.77 e", "2 O on 3 cations at 2.08 Å, -1.31 e", "2 OH on 2 cations at 2.13 Å, -0.64 e"]}, "cell_A": [[5.038, 0.0, 0.0], [0.0, 5.225, 0.0], [0.0, 0.0, 30.0]], "fractional_positions": {"H": "0.3307 0.4301 0.7670; 0.8306 0.0700 0.7670; 0.3307 0.9303 0.2330; 0.8307 0.5701 0.2330", "O": "0.4512 0.3115 0.7531; 0.9512 0.1886 0.7531; 0.0939 0.3563 0.6781; 0.5939 0.1438 0.6781; 0.0949 0.8623 0.6563; 0.5950 0.6378 0.6563; 0.4910 0.2675 0.5901; 0.9910 0.2327 0.5901; 0.9912 0.7334 0.5773; 0.4912 0.7668 0.5772; 0.6027 0.1325 0.5119; 0.1027 0.3677 0.5119; 0.1027 0.8677 0.4881; 0.6027 0.6325 0.4881; 0.4913 0.2668 0.4227; 0.9913 0.2334 0.4227; 0.9911 0.7327 0.4099; 0.4911 0.7675 0.4099; 0.5950 0.1379 0.3437; 0.0950 0.3623 0.3436; 0.0939 0.8563 0.3219; 0.5940 0.6440 0.3219; 0.4512 0.8117 0.2469; 0.9512 0.6887 0.2469", "F": "0.0390 0.7103 0.7408; 0.5390 0.7898 0.7408; 0.5392 0.2900 0.2592; 0.0392 0.2103 0.2592", "Hf": "0.2475 0.0327 0.7119; 0.7475 0.4674 0.7119; 0.2403 0.5312 0.6227; 0.7403 0.9690 0.6227; 0.2412 0.0323 0.5447; 0.7412 0.4679 0.5447; 0.2412 0.5323 0.4553; 0.7412 0.9679 0.4553; 0.2404 0.0312 0.3772; 0.7404 0.4690 0.3772; 0.7476 0.9675 0.2881; 0.2476 0.5328 0.2881"}}, "notes_on_the_results": {"doubts": ["It lies on another cut of the crystal than the one that breaks the fewest bonds, on which it ended higher or left its phase. Like films may lie on either cut, and a difference between them can be mainly due to that.", "The bare film that its change counts from lies on another cut of the crystal, so that change includes rearranging the film from one cut to the other.", "The bare film that its change counts from is only metastable, 0.44 J/m² over one that has left the phase, in r²SCAN+rVV10."]}, "run_times": ["a crystal's r²SCAN+rVV10 relaxation in VASP, with steps from PET-MAD (12 atoms): 430 s on 8 vCPUs (AMD EPYC).", "a search of the faces with the learned potential PET-MAD, 7 runs (36 to 44 atoms): 121 to 389 s each on 16 vCPUs (AMD EPYC, Intel Xeon).", "a film's r²SCAN+rVV10 relaxation in VASP, with steps from PET-MAD, 17 runs (36 to 44 atoms): 285 to 602 s each on 16 vCPUs (AMD EPYC, Intel Xeon).", "relaxations with the learned potential PET-MAD, 10 runs (36 to 44 atoms): 22 to 92 s each on 8 vCPUs (AMD EPYC, Intel Xeon).", "a film's single points in VASP, in r²SCAN+rVV10, r²SCAN, PBEsol and the LDA, with Bader's charges by critic2, 2 runs (36 to 44 atoms): 494 to 526 s each on 16 vCPUs (AMD EPYC, Intel Xeon).", "a film's one-shot HSE06 single point in VASP, after one in r²SCAN+rVV10, 2 runs (36 to 44 atoms): 301 to 344 s each on 16 vCPUs (AMD EPYC).", "a film's HSE06 single point in VASP, after one in r²SCAN+rVV10, 2 runs (36 to 44 atoms): 1,160 to 1,395 s each on 32 vCPUs (AMD EPYC, Intel Xeon).", "a crystal's single points in VASP, in r²SCAN+rVV10, r²SCAN, PBEsol and the LDA, with Bader's charges by critic2, 2 runs (12 atoms): 212 to 257 s each on 8 vCPUs (AMD EPYC).", "a crystal's one-shot HSE06 single point in VASP, after one in r²SCAN+rVV10, 3 runs (12 atoms): 124 to 157 s each on 8 vCPUs (AMD EPYC).", "a crystal's HSE06 single point in VASP, after one in r²SCAN+rVV10 (12 atoms): 361 s on 16 vCPUs (AMD EPYC).", "a crystal's HSE06 single point in VASP, after one in r²SCAN+rVV10, 2 runs (12 atoms): 583 to 599 s each on 32 vCPUs (AMD EPYC).", "a crystal's r²SCAN+rVV10 relaxation in VASP, with steps from PET-MAD (12 atoms): 473 s on 16 vCPUs (AMD EPYC).", "a crystal's single points in VASP, in r²SCAN+rVV10, r²SCAN, PBEsol and the LDA, with Bader's charges by critic2 (12 atoms): 176 s on 16 vCPUs (AMD EPYC).", "a film's r²SCAN+rVV10 single point in VASP, as a triplet (36 atoms): 1,358 s on 16 vCPUs (AMD EPYC).", "a molecule's r²SCAN+rVV10 relaxation in VASP, and its single points in the other functionals (2 atoms): 496 s on 16 vCPUs (AMD EPYC)."]}